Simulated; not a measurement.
{"formula": "LaS2", "space_group": "Pnma", "property": "Seebeck coefficient against doping and temperature", "of": {"carriers": "electrons"}, "method": {"name": "Boltzmann equation at a constant relaxation time, on HSE06's bands with spin–orbit coupling, as our own script fitted them to its levels and r²SCAN's", "program": "The DFT code and BoltzTraP2 26.3.1", "known_error": "In our tests on 16 doped crystals with gaps under 1 eV in r²SCAN, it missed 66 measured coefficients by 20 μV/K in the median, and nine in ten by under 70. Our checks add no k-points between the lines that a note describes, so a value can occasionally be off by several times what they show, above all where many bands cross near an edge, as in a supercell."}, "notes": ["Each mass is that of one parabolic band with as many electrons and the same conductivity or Seebeck coefficient.", "The values without an axis are for grains of all orientations side by side.", "While one sign of carrier conducts, the coefficient depends on how the relaxation time changes with energy, and not on its length. The second set of values has scattering in proportion to the density of states, which in doped crystals missed measurements by more, nearly always falling short, and sometimes had the wrong sign.", "The highest power factor is sought among the dopings of 10¹⁷ to 10²¹ per cm³ that give the coefficient the carriers' own sign, and leave the Fermi level within 0.5 eV of the gap.", "Doping only moves the Fermi level in the static crystal's bands, which is crude at 10²¹ per cm³. Phonon drag and polarons are left out, and whether the crystal can be so doped or so heated isn't calculated."], "structure": {"cell": {"a": 8.183, "b": 16.423, "c": 4.165}, "sites": [["La", "8d", 0.13, 0.1117, 0.216], ["S", "4c", 0.0995, 0.25, 0.6592], ["S", "4c", 0.3939, 0.25, 0.143], ["S", "8d", 0.1255, 0.5672, 0.2378]], "relaxed_in": "r²SCAN", "starting_structure": "a measured one from the Crystallography Open Database"}, "values": {"net_doping_per_cm3": [1e+18, 1e+19, 1e+20, 1e+21], "seebeck_coefficient_microvolt_per_K": {"300 K": [-376, -188, -57, null], "600 K": [-467, -272, -104, null], "900 K": [-519, -323, -142, null]}, "seebeck_coefficient_with_scattering_by_density_of_states_microvolt_per_K": {"300 K": [-329, -148, -38, null], "600 K": [-420, -228, -72, null], "900 K": [-471, -276, -101, null]}, "seebeck_coefficient_by_axis_microvolt_per_K": {"a": {"300 K": [-376, -188, -57, null], "600 K": [-467, -273, -104, null], "900 K": [-518, -323, -142, null]}, "b": {"300 K": [-375, -187, null, null], "600 K": [-465, -270, null, null], "900 K": [-516, -320, null, null]}, "c": {"300 K": [-376, -189, -58, null], "600 K": [-468, -274, -106, null], "900 K": [-520, -325, -144, null]}}, "conductivity_over_relaxation_time_1e18_per_ohm_m_s": {"300 K": [0.071, 0.7, 6.8, null], "600 K": [0.069, 0.69, 6.7, null], "900 K": [0.068, 0.67, 6.5, null]}, "conductivity_over_relaxation_time_by_axis_1e18_per_ohm_m_s": {"a": {"300 K": [0.085, 0.84, 8.2, null], "600 K": [0.083, 0.83, 8.1, null], "900 K": [0.082, 0.81, 7.9, null]}, "b": {"300 K": [0.05, 0.5, 4.7, null], "600 K": [0.049, 0.48, 4.6, null], "900 K": [0.047, 0.47, null, null]}, "c": {"300 K": [0.077, 0.76, 7.5, null], "600 K": [0.076, 0.76, 7.4, null], "900 K": [0.075, 0.74, 7.3, null]}}, "undoped_seebeck_coefficient_microvolt_per_K": {"600 K": -351, "900 K": -239}, "undoped_seebeck_coefficient_with_scattering_by_density_of_states_microvolt_per_K": {"600 K": -1033, "900 K": -696}, "undoped_seebeck_coefficient_by_axis_microvolt_per_K": {"a": {"600 K": -106, "900 K": -73}, "b": {"600 K": -1092, "900 K": -767}, "c": {"600 K": -331, "900 K": -215}}, "undoped_conductivity_over_relaxation_time_1e18_per_ohm_m_s": {"600 K": 2.4e-05, "900 K": 0.0027}, "undoped_conductivity_over_relaxation_time_by_axis_1e18_per_ohm_m_s": {"a": {"600 K": 3.3e-05, "900 K": 0.0037}, "b": {"600 K": 1.2e-05, "900 K": 0.0013}, "c": {"600 K": 2.6e-05, "900 K": 0.003}}, "undoped_carriers_of_each_sign_per_cm3": {"600 K": 230000000000000.0, "900 K": 2.7e+16}, "fermi_level_above_the_conduction_band_bottom_eV": {"300 K": [-0.05, 0.03, 0.19, null], "600 K": [-0.15, -0.02, 0.18, null], "900 K": [-0.27, -0.09, 0.16, null]}, "conductivity_mass_in_electron_masses": {"300 K": [0.4, 0.4, 0.41, null], "600 K": [0.41, 0.41, 0.42, null], "900 K": [0.42, 0.42, 0.43, null]}, "seebeck_mass_in_electron_masses": {"300 K": [0.4, 0.4, 0.41, null], "600 K": [0.41, 0.41, 0.41, null], "900 K": [0.41, 0.41, 0.41, null]}, "highest_power_factor_over_relaxation_time_1e10_W_per_m_K2_s": {"300 K": 2.7, "600 K": 7.6, "900 K": 13}, "doping_at_that_power_factor_per_cm3": {"300 K": 3e+19, "600 K": 6e+19, "900 K": 1e+20}, "seebeck_coefficient_at_that_power_factor_microvolt_per_K": {"300 K": -123, "600 K": -136, "900 K": -142}, "gap_of_these_bands_eV": 1.3}, "ground_state": {"method": "r²SCAN", "program": "dft", "energy_above_hull_meV_per_atom": 0, "magnetic_order": "none"}, "notes_on_the_results": {"notes": ["The bands are r²SCAN's, corrected by a fit to HSE06's own levels at 35 k-points. Near the edges the fit misses a point that is left out of it by about 3 meV, on average.", "The bands have a gap of 1.30 eV, against a gap of 0.92 eV in r²SCAN with spin–orbit coupling. HSE06 places f bands only roughly, so these results would be unreliable if the narrow f bands of La lay near a band edge, which this calculation doesn't tell.", "The sums count the calculated bands' states within 1.2 eV of the band edges, with BoltzTraP2's limit on the Fermi function's argument (fd._FD_XMAX) set to 60. For the second set, our script finds the mean squared velocity at each energy in bins of 0.005 meV, on up to eight randomly shifted k-meshes.", "BoltzTraP2 interpolated the bands from 741 k-points that symmetry leaves distinct, and misses further points near the edges by about 3 meV. The crystal's lattice planes lie up to 16.4 Å apart, so each k-point near a band edge was put on a line of 16 across the zone, at right angles to those planes. As a check, the sums were repeated with lines of half as many, and with a Fourier series that is smoother from one line to the next, each time with other random shifts. That changes the given tables of Seebeck coefficients and conductivities by 5% or less, with a coefficient's size taken as at least 86 μV/K and at most 500. Any that it changes by over 5%, or doesn't give, is null, as is an axis's coefficient wherever its conductivity is. So is any mass or power factor that rests on one, or itself changes by over 10%, or whose best doping isn't settled.", "The undoped values hang on the gap, and the coefficient above all on the assumption that electrons and holes have the same relaxation time. At 600 and 900 K they hold only for a perfect crystal, since a real one's defects can outnumber so few carriers. At 300 K so few carriers cross the gap that they aren't given.", "A Seebeck coefficient is also null where the Fermi level would lie over 0.5 eV beyond the gap, which wasn't calculated.", "The remaining notes are on the crystal's structure and ground state.", "At its size, the gap in r²SCAN is typically 20 to 40% too narrow, by our tests, and can be under half the real one."]}, "run_times": {"this_property": ["r²SCAN+SOC single point with band energies, 9 runs (24 atoms, 36 k-points): from 21 s (bands at 5 k-points) to 3.5 min (bands at 55 k-points) on 16 vCPUs, summing to 11 min.", "Gaussian-process model of a hybrid's correction to the bands, 3 runs: 2 s each on 4 vCPUs (AMD EPYC), summing to 6 s.", "HSE06+SOC single point with band energies, 3 runs (24 atoms, 8 k-points, light settings): from 4.8 min (bands at 12 k-points) to 5.3 min (bands at 9 k-points) on 32 vCPUs (Intel Xeon), summing to 15 min.", "r²SCAN+SOC single point with band energies, 6 runs (24 atoms, 36 k-points): from 3.1 min (bands at 75 k-points) to 6.7 min (bands at 76 k-points) on 16 vCPUs (Intel Xeon), summing to 30 min.", "BoltzTraP2, band interpolation and Boltzmann transport, 3 runs (24 atoms, 9 bands): from 13 s (462 irreducible k-points) to 15 s (741 irreducible k-points) on 4 vCPUs (Intel Xeon), summing to 42 s.", "Together these used 19 vCPU-hours."]}}